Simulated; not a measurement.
{"formula": "MgCdO2", "space_group": "Cm", "property": "electronic permittivity and Born charges", "method": {"name": "HSE06 perturbation theory, with the ions held, on the structure from r²SCAN", "program": "dft", "known_error": "In our tests of HSE06 on 19 crystals without moments, the electronic permittivity was typically 2% from the measured one, and at worst 35% too low."}, "notes": ["The indices and the reflectance, at normal incidence, hold well below the gap and above the vibrations, and the polarisability is by Clausius and Mossotti's relation. A single permittivity is a mean over directions, and the single index and the reflectance follow from the mean electronic permittivity. The principal indices are listed lowest first, and the birefringence is their spread.", "Tensors have x along a and y in the plane of a and b, and a Born tensor is that of the atom at its site's listed position, with a row for each direction of the field. An element's sites are numbered in the structure's order.", "The structure's stability wasn't tested in HSE06.", "The remaining notes are on the crystal's structure and ground state.", "The gap of an oxide of Zn, Cd, In or tetravalent Sn in r²SCAN is often half the real one."], "caution": "Some of these results are doubtful; see the notes after them.", "structure": {"cell": {"a": 11.229, "b": 3.363, "c": 5.952, "beta": 99.67}, "sites": [["Mg", "2a", 0, 0, 0], ["Mg", "2a", 0.2581, 0, 0.7583], ["Cd", "2a", 0.5074, 0, 0.5137], ["Cd", "2a", 0.7488, 0, 0.2342], ["O", "2a", 0.0811, 0, 0.7308], ["O", "2a", 0.3088, 0, 0.4593], ["O", "2a", 0.549, 0, 0.1668], ["O", "2a", 0.8222, 0, 0.9148]], "relaxed_in": "r²SCAN", "starting_structure": "a calculated one from the Alexandria database"}, "values": {"electronic_permittivity": 3.57, "refractive_index": 1.89, "principal_refractive_indices": [1.886, 1.886, 1.894], "birefringence": 0.008, "reflectance_below_the_gap": 0.095, "electronic_polarisability_Å3_per_formula_unit": 6.1, "electronic_permittivity_tensor": [[3.56, 0, -0.01], [0, 3.56, 0], [-0.01, 0, 3.58]], "born_charges_e": [{"site": "Mg1", "mean": 1.88, "tensor": [[1.82, 0, 0.19], [0, 1.86, 0], [-0.14, 0, 1.94]]}, {"site": "Mg2", "mean": 1.89, "tensor": [[1.86, 0, -0.13], [0, 1.82, 0], [0.12, 0, 1.99]]}, {"site": "Cd1", "mean": 2.16, "tensor": [[2.19, 0, -0.17], [0, 2.17, 0], [0.15, 0, 2.12]]}, {"site": "Cd2", "mean": 2.14, "tensor": [[2.18, 0, 0.13], [0, 2.14, 0], [-0.14, 0, 2.09]]}, {"site": "O1", "mean": -2.04, "tensor": [[-1.85, 0, -0.05], [0, -2.22, 0], [-0.1, 0, -2.06]]}, {"site": "O2", "mean": -2.09, "tensor": [[-2.1, 0, -0.1], [0, -2.17, 0], [-0.09, 0, -1.99]]}, {"site": "O3", "mean": -1.99, "tensor": [[-2.16, 0, 0.05], [0, -1.78, 0], [0.09, 0, -2.03]]}, {"site": "O4", "mean": -1.95, "tensor": [[-1.94, 0, 0.08], [0, -1.83, 0], [0.1, 0, -2.07]]}]}, "ground_state": {"method": "r²SCAN", "program": "dft", "energy_above_hull_meV_per_atom": 121, "magnetic_order": "none"}, "notes_on_the_results": {"notes": ["Those differ slightly, which adds to the error of any difference between the runs, and can by itself fail a check.", "The field's k-mesh was a little too coarse. So HSE06's response is corrected by two thirds of the change that r²SCAN shows from that mesh to a converged one, since HSE06's electronic permittivity changed by about that share in our tests. Uncorrected, the mean electronic permittivity is 3.53.", "Where the gap without exact exchange is narrow or closed, as it is here, HSE06's electronic permittivity can be far off.", "The remaining notes are on the crystal's structure and ground state.", "Another structure of this formula, one from OQMD in space group R-3m, lies 62 meV per atom below the crystal."]}, "run_times": {"this_property": ["HSE06 single point (8 atoms, 80 k-points): 16 s on 16 vCPUs (AMD EPYC).", "HSE06 DFPT permittivity and Born charges with their ground state (8 atoms, 80 k-points): 9.3 min on 16 vCPUs (AMD EPYC).", "r²SCAN DFPT permittivity and Born charges with their ground state (8 atoms, 80 k-points): 49 s on 16 vCPUs (AMD EPYC).", "r²SCAN DFPT permittivity and Born charges with their ground state (8 atoms, 216 k-points, further k-points of its own for the field's response): 75 s on 16 vCPUs (AMD EPYC).", "Together these used 3.1 vCPU-hours."]}}